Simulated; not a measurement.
{"formula": "TiTaC2", "space_group": "R-3m", "property": "Bader charges", "method": {"name": "r²SCAN, with Bader's analysis of the density", "program": "our DFT code", "known_error": "In our tests on over 100 crystals, our DFT code's and VASP's mean charges of an element differed by 0.01 e in the median, and by about 0.3 e at most, in perchlorates, where our DFT code's match a calculation with all the electrons."}, "notes": ["A Bader charge is not an oxidation state: in a salt it's usually smaller, and in an alloy it also counts how the atoms share the space.", "Our own script averages the atoms' charges, and gives any maximum of the density on a bond between two like atoms of a non-metal or metalloid to those atoms.", "Electrons between the atoms, as in an electride, count as an atom's unless the density has a maximum there.", "The values leave out spin–orbit coupling."], "caution": "The crystal's structure or ground state is in some doubt; see the notes after the results.", "values": {"mean_charges_e": {"Ti": 1.79, "Ta": 2.04, "C": -1.92}, "mean_basin_volumes_Å3": {"Ti": 7.9, "Ta": 10.5, "C": 12.1}}, "structure": {"cell": {"a": 3.114, "c": 15.209}, "sites": [["Ti", "3a", 0, 0, 0], ["Ta", "3b", 0, 0, 0.5], ["C", "6c", 0, 0, 0.251]], "relaxed_in": "r²SCAN", "starting_structure": "a calculated one from the Materials Project"}, "ground_state": {"method": "r²SCAN", "program": "our DFT code", "energy_above_hull_meV_per_atom": 10, "magnetic_order": "none"}, "notes_on_the_results": {"notes": ["The remaining notes are on the crystal's structure and ground state.", "The crystal lies 10 meV per atom above another structure of this formula, one from our own calculations in space group I4_1/amd."]}, "run_times": {"this_property": ["Our DFT code, r²SCAN single point with Bader charges (4 atoms, 5,324 k-points): 12 s on 4 vCPUs (AMD EPYC)."]}}